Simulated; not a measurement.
{"formula": "Sr4PdO6", "space_group": "R-3c", "property": "band gap", "method": {"name": "HSE06, without phonons or spin–orbit coupling, but for the values that name the coupling", "program": "dft", "known_error": "We have no test on such crystals, and in our tests on nine compounds of Pd, Pt or Ir without moments, none an oxide, fluoride or chloride, HSE06 missed the measured gap by 0.3 eV on average, either way."}, "notes": ["If this gap lies between the filled and the empty d levels of Pd, excitations within that shell can absorb light far below it."], "structure": {"cell": {"a": 9.725, "c": 11.901}, "sites": [["Sr", "6a", 0, 0, 0.25], ["Sr", "18e", 0.3696, 0, 0.25], ["Pd", "6b", 0, 0, 0], ["O", "36f", 0.0271, 0.1848, 0.4004]], "relaxed_in": "r²SCAN", "starting_structure": "a calculated one from the Materials Project"}, "values": {"band_gap_eV": 3.32, "gap_type": "direct", "valence_top_at": "Γ", "conduction_bottom_at": "Γ", "least_direct_gap_eV": 3.32, "band_gap_with_spin_orbit_eV": 3.32}, "ground_state": {"method": "r²SCAN", "program": "dft", "energy_above_hull_meV_per_atom": 0, "band_gap_eV": 2.01, "magnetic_order": "none"}, "notes_on_the_results": {"notes": ["Spin–orbit coupling doesn't change the gap in r²SCAN on this structure, and so is taken not to change HSE06's."]}, "run_times": {"this_property": ["HSE06 single point (22 atoms, 32 k-points): 34 s on 16 vCPUs (AMD EPYC).", "r²SCAN+SOC single point with band energies (22 atoms, 32 k-points, with a search for the band edges): 2.9 min on 16 vCPUs (AMD EPYC).", "Together these used 56 vCPU-minutes.", "Of these, the runs added for a study of the band edges with spin–orbit coupling used 47 vCPU-minutes."]}}